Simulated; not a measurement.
{"formula": "RbSmP4O12", "space_group": "C2/c", "property": "orbital make-up of the electronic states", "method": {"name": "r²SCAN, with Löwdin's projections of the states", "program": "our DFT code", "known_error": "In our tests on 61 crystals, our DFT code and VASP agreed within 0.05 eV on a centre and 1 point on a share nine times in ten, but another choice of orbitals often changes a share by 10 to 60% of itself, and typically moves a centre by 0.1 eV, or by 0.3 for an early metal's d and 0.7 for a metal's p."}, "notes": ["Our DFT code projects the states on free atoms' orbitals, made orthogonal by Löwdin's method, and our own script averages over energy, so counts and shares are approximate.", "A shell's centre is the mean energy of the middle 80% of its filled states, over all its element's atoms, and its marks are the means around their 10% and 90% points. Its count includes its share of the bonds, so a formally empty shell has one too.", "Energies are from the valence-band top, and states are counted down to −12 eV, or −17 for Rb 4p. A shell may have gaps between its marks, so its centre is a mean and needn't be a level. Weight in a distant band can pull a mark far out, and the centre too.", "The shares of the highest filled and the lowest empty state are means over any states that are degenerate with them. Those within 0.3 eV can differ, since a flatter band nearby can outweigh that state.", "The d shell of Sm is wide enough to take in part of the neighbours' states, so its weight in the filled states can be too high.", "These states are calculated without spin–orbit coupling, which would split Rb 4p.", "The remaining notes are on the crystal's structure and ground state.", "Sm is calculated as trivalent, with its 4f electrons held in the core, so their moment and levels are left out. Its PAW file is pslibrary's, regenerated with an added f projector that was set by agreement with VASP.", "Sm's empty 4f level may really lie below the conduction band, and narrow the gap.", "The gap in r²SCAN is usually too narrow, unless a real 4f level lies inside it."], "caution": "Some of these results are doubtful; see the notes after them.", "structure": {"cell": {"a": 7.867, "b": 12.746, "c": 10.599, "beta": 111.23}, "sites": [["Rb", "4e", 0, 0.1869, 0.25], ["Sm", "4e", 0, 0.8784, 0.25], ["P", "8f", 0.0391, 0.3337, 0.9909], ["P", "8f", 0.2181, 0.4766, 0.4407], ["O", "8f", 0.0608, 0.2517, 0.6087], ["O", "8f", 0.0668, 0.4322, 0.908], ["O", "8f", 0.1009, 0.3741, 0.4405], ["O", "8f", 0.1454, 0.0072, 0.4203], ["O", "8f", 0.2081, 0.3045, 0.1057], ["O", "8f", 0.2236, 0.0337, 0.6767]], "relaxed_in": "r²SCAN", "starting_structure": "a measured one from the Crystallography Open Database"}, "values": {"filled_shells": {"Rb 4p": {"electrons_per_atom": 6.0, "centre_eV": -8.18, "lower_mark_eV": -8.4, "upper_mark_eV": -7.9}, "Sm 5d": {"electrons_per_atom": 1.1, "centre_eV": -3.58, "lower_mark_eV": -5.8, "upper_mark_eV": -1.1}, "P 3p": {"electrons_per_atom": 1.1, "centre_eV": -5.68, "lower_mark_eV": -10.0, "upper_mark_eV": -1.8}, "O 2p": {"electrons_per_atom": 5.0, "centre_eV": -2.79, "lower_mark_eV": -7.1, "upper_mark_eV": -0.6}}, "shares_within_0.3_eV_of_the_valence_band_top_percent": {"O 2p": 97, "P 3p": 1, "the rest": 2}, "shares_within_0.3_eV_of_the_conduction_band_bottom_percent": {"O 2p": 4, "Sm 5d": 3, "the rest": 93}, "shares_of_the_highest_filled_state_percent": {"O 2p": 97, "P 3p": 1, "the rest": 2}, "shares_of_the_lowest_empty_state_percent": {"O 2p": 3, "Sm 5d": 1, "the rest": 96}}, "ground_state": {"method": "r²SCAN", "program": "our DFT code", "energy_above_hull_meV_per_atom": 0, "magnetic_order_without_4f_moments": "none"}, "notes_on_the_results": {"notes": ["What a shell has below the lowest energy that is counted, as in the 2s bands of N, O and F, is left out, so its count can be short. That limit may run through a band here, so the marks and centres of P 3p may depend on it.", "The highest energy at which Rb 4p holds most of the states is −8.09 eV, with no empty range between that and the next filled states.", "The rest of the states lies in shells that aren't named, such as most elements' outer s, or in no orbital, as between the atoms. At the conduction-band bottom it is so large that the named shells are a poor description. Most metals' empty p shells aren't projected on, so their neighbours' counts and shares take in part of that weight."]}, "run_times": {"this_property": ["Our DFT code, r²SCAN single point with density of states (36 atoms, 48 k-points, 486-point k-mesh for the density of states): 85 s on 16 vCPUs (AMD EPYC)."]}}